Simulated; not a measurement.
{"formula": "Sc8As4S3", "space_group": "C2/m", "property": "orbital make-up of the electronic states", "method": {"name": "r²SCAN, with Löwdin's projections of the states", "program": "our DFT code", "known_error": "In our tests on 61 crystals, our DFT code and VASP agreed within 0.05 eV on a centre and 1 point on a share nine times in ten, but another choice of orbitals often changes a share by 10 to 60% of itself, and typically moves a centre by 0.1 eV, or by 0.3 for an early metal's d and 0.7 for a metal's p."}, "notes": ["Our DFT code projects the states on free atoms' orbitals, made orthogonal by Löwdin's method, and our own script averages over energy, so counts and shares are approximate.", "A shell's centre is the mean energy of the middle 80% of its filled states, over all its element's atoms, and its marks are the means around their 10% and 90% points. Its count includes its share of the bonds, so a formally empty shell has one too.", "Energies are from the Fermi level, and states are counted down to −17 eV. A shell may have gaps between its marks, so its centre is a mean and needn't be a level. Weight in a distant band can pull a mark far out, and the centre too.", "Densities of states are of both spins, and are converged to about 5%, except beside narrow peaks and in dips. Those at the Fermi level are averaged over about 0.1 eV, so beside a steep edge they take in its tail.", "The rest of the states lies in shells that aren't named, such as most elements' outer s, or in no orbital, as between the atoms. Most metals' empty p shells aren't projected on, so their neighbours' counts and shares take in part of that weight.", "The d shell of Sc is wide enough to take in part of the neighbours' states, so its weight in the filled states and at the Fermi level can be too high."], "structure": {"cell": {"a": 10.638, "b": 10.65, "c": 7.512, "beta": 134.74}, "sites": [["Sc", "4g", 0, 0.2493, 0], ["Sc", "4h", 0, 0.25, 0.5], ["Sc", "4i", 0.2456, 0, 0.4945], ["Sc", "4i", 0.2488, 0, 0.9966], ["As", "2a", 0, 0, 0], ["As", "2d", 0, 0.5, 0.5], ["As", "4e", 0.25, 0.25, 0], ["S", "2c", 0, 0, 0.5], ["S", "4f", 0.25, 0.25, 0.5]], "relaxed_in": "r²SCAN", "starting_structure": "a calculated one from the Alexandria database"}, "values": {"filled_shells": {"Sc 3d": {"electrons_per_atom": 1.9, "centre_eV": -2.94, "lower_mark_eV": null, "upper_mark_eV": -0.3}, "As 4s": {"electrons_per_atom": 1.6, "centre_eV": -11.55, "lower_mark_eV": -12.1, "upper_mark_eV": -10.5}, "As 4p": {"electrons_per_atom": 4.1, "centre_eV": -3.38, "lower_mark_eV": -5.2, "upper_mark_eV": -2.2}, "S 3p": {"electrons_per_atom": 4.8, "centre_eV": -5.26, "lower_mark_eV": -6.2, "upper_mark_eV": -3.6}}, "states_at_the_fermi_level_per_eV_per_atom": 0.47, "mean_states_per_eV_per_atom_in_ranges_from_the_fermi_level": {"−1.5 to 0 eV": 0.27, "−0.3 to 0 eV": 0.38, "0 to 0.3 eV": 0.45, "0 to 1.5 eV": 0.75}, "shares_at_the_fermi_level_percent": {"Sc 3d": 86, "As 4p": 4, "S 3p": 3, "the rest": 7}, "states_at_the_fermi_level_per_eV_per_atom_of_its_element": {"Sc 3d": 0.75, "As 4s": 0.003, "As 4p": 0.07, "S 3p": 0.059}}, "ground_state": {"method": "r²SCAN", "program": "our DFT code", "energy_above_hull_meV_per_atom": 39, "magnetic_order": "none"}, "notes_on_the_results": {"notes": ["Part of Sc 3d lies far down, among the s bands, which pull its lower mark down to −8.1 eV, so that isn't given as a value.", "Within 1.5 eV of the Fermi level the density of states, per eV and atom and averaged over about 0.1 eV, is highest (1.18) at the upper end of that range. Within 1.5 eV of the Fermi level it is lowest (0.025) at −1.45 eV."]}, "run_times": {"this_property": ["Our DFT code, r²SCAN single point with density of states (15 atoms, 252 k-points, 1,452-point k-mesh for the density of states): 73 s on 16 vCPUs (AMD EPYC)."]}}